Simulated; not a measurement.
{"formula": "HgIn2Se3", "space_group": "C2/m", "property": "Bader charges", "method": {"name": "r²SCAN+rVV10, with Bader's analysis of the density", "program": "our DFT code", "known_error": "In our tests on over 100 crystals, our DFT code's and VASP's mean charges of an element differed by 0.01 e in the median, and by about 0.3 e at most, in perchlorates, where our DFT code's match a calculation with all the electrons."}, "notes": ["Sites are numbered by element in the order of the structure's list, and are given only where an element's atoms differ by 0.05 e or more.", "A Bader charge is not an oxidation state: in a salt it's usually smaller, and in an alloy it also counts how the atoms share the space.", "Our own script averages the atoms' charges, and gives any maximum of the density on a bond between two like atoms of a non-metal or metalloid to those atoms.", "The values leave out spin–orbit coupling.", "The remaining notes are on the crystal's structure and ground state.", "The gap in r²SCAN+rVV10 is typically 20 to 30% too narrow, by our tests."], "values": {"mean_charges_e": {"Hg": 0.06, "In": 1.05, "Se": -0.72}, "charges_of_unlike_sites_e": {"In1": 0.99, "In2": 1.11, "Se1": -0.74, "Se2": -0.67, "Se3": -0.75}, "mean_basin_volumes_Å3": {"Hg": 27.1, "In": 20.8, "Se": 36.1}}, "structure": {"cell": {"a": 20.831, "b": 4.061, "c": 8.884, "beta": 94.36}, "sites": [["Hg", "4i", 0.1821, 0, 0.4397], ["In", "4i", 0.2033, 0, 0.7406], ["In", "4i", 0.4552, 0, 0.3291], ["Se", "4i", 0.0855, 0, 0.8438], ["Se", "4i", 0.2255, 0, 0.1617], ["Se", "4i", 0.4213, 0, 0.6054]], "relaxed_in": "r²SCAN+rVV10", "starting_structure": "a calculated one from the Alexandria database"}, "ground_state": {"method": "r²SCAN+rVV10", "program": "our DFT code", "energy_above_hull_meV_per_atom": 56, "magnetic_order": "none"}, "notes_on_the_results": {"notes": ["The basins leave out 5% of the cell, where the density is under 0.001 electrons per bohr³."]}, "run_times": {"this_property": ["Our DFT code, r²SCAN+rVV10 single point with Bader charges (12 atoms, 135 k-points): 15 s on 16 vCPUs (Intel Xeon)."]}}